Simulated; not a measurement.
{"property": "capture of carriers at a defect's level", "host": "monoclinic ZrO₂", "formula": "ZrO2", "space_group": "P2_1/c", "defect": "Te on a site of O", "symbol": "Te_O", "level": "(+4/+3)", "lies_on": "site 1 of O's 2 kinds (4 Zr at a mean 2.21 Å in the crystal)", "series": ["Capture at the levels of Te_O in monoclinic ZrO₂", "Capture at the (+4/+3) level of Te_O in monoclinic ZrO₂, alone and with a neighbouring defect", "Capture at the (+4/+3) level of defects on a site of O in monoclinic ZrO₂", "Capture at the (+4/+3) level of Te on an anion's site, in several hosts"], "method": "Every value is calculated by DFT, and not measured, in our plane-wave PAW DFT code. Each is under its method's name: the screened hybrid HSE06; DD-r²SCAN, which is r²SCAN with a share of 1/ε∞ = 0.206 of unscreened exact exchange; the middle-range hybrid HISS; or plain r²SCAN, whose gap is too narrow. The cell has 144 sites, on r²SCAN's lattice, with one mean-value k-point and smooth cutoffs centred on 510 eV (HSE06 and HISS) and 540 eV (DD-r²SCAN and r²SCAN). Each charge's start came from a search of many sites, shapes and spins in r²SCAN and HSE06. HSE06 relaxed those starts. To find two states that a downhill path joins, one charge's structure is then given the other charge and relaxed. Each method relaxed both states at those spins, and followed each along the line through the minima, with closed shells kept unpolarised. Lower electronic states were searched for at both minima's structures, and not at the other points. The points take a looser SCF tolerance than the default, which moved a test's energy by under 0.2 meV. Where the carrier leaves its orbital on the defect, the difference of the two curves is extended as a straight line. Levels have Kumagai and Oba's correction (Phys. Rev. B 89, 195205), and count from that method's own band edges. The ions beyond the cell are added, as a second vibration that a point charge displaces, to the relaxation energies, Huang–Rhys factors, light, barriers and cross-sections. Cross-sections follow Alkauskas, Yan and Van de Walle (Phys. Rev. B 90, 075202), on each method's anharmonic curves. All take HSE06's electron–phonon coupling with the bands within 26 meV of the edge, uncorrected for the cell's charge, and a point charge's Sommerfeld factor at HSE06's harmonic mean mass. That analysis is by our own code. There is no spin–orbit coupling, dispersion term, vibrational entropy or narrowing of the gap by vibrations.", "lab_check": {"result": "This kind missed most of the marks that were set before it was compared with measurements. Only its levels passed. The figures are HSE06's, mostly for Si, Ge and GaN, and no gate oxide or silicon nitride was checked.", "levels": "Passed in HSE06 and DD-r²SCAN, and missed in the other two. 55 of 57 were found, and missed by 0.13 eV on average (10% of the gap), and by up to 0.67. DD-r²SCAN's missed by 0.13, HISS's by 0.18 and r²SCAN's by 0.28. Differences within a host missed by 0.14 eV, which is 90% of their mean size, though those over 0.2 eV had the right sign in 93% of pairs. The only three in oxides (Ga₂O₃ and ZnO) were all about 0.4 eV too shallow (34 to 71% of their depth). HSE06's gaps of GaN and AlN are 8% too narrow, and the other hybrids' 5 to 16% too wide. Oxides' gaps may be further off.", "relaxation_energies": "Missed. 20 were too large by 0.17 eV on average (53% of the measured mean), as an offset and not a factor, and the other hybrids' were larger still. In GaN about 0.07 eV of that comes from how the measured ones are defined. Changes within a host were good to 28%, and those over 0.1 eV had the right sign in 96% of pairs. Ten phonon energies were 37% too low, largely as they leave out the ions beyond the cell.", "light": "Missed. All 16 energies were too low, by 0.45 eV on average (17%; DD-r²SCAN's missed by 12% and HISS's by 11%) and by up to 1.3 in ZnO, though changes over 0.2 eV within a host all had the right sign. Ten widths in GaN were within 11% on average, but their order was unreliable.", "cross_sections": "Missed badly. 30 of 44 got a value. The 16 that release under three times their relaxation energy were off by a median factor of 10, and by up to 10⁵. The other 14 were off by a median factor of about 6,000, and by up to 10¹⁰ or more, nearly all too low, as were all 7 at attractive centres.", "barriers": "Missed. The cross-sections' own had a value for only 11, which missed by 0.02 eV on average, or as much as their size. Of the 16 classical barriers on the curves, 8 were under 0.1 eV, and the rest were 0.12 to 2.3 eV. So a high barrier or a small cross-section here doesn't show that the real capture is slow."}, "known_error": "A random sample, of 69 levels of 25 defects, was repeated in HSE06 in a cell about twice as large, at one k-point. In gaps over 2 eV the levels moved by 0.3% of the gap on average, the relaxation energies by 1.5% of their mean and the barriers by 5% of theirs. In narrower gaps those were 1.3%, 7% and 27%, the last mostly in a few cases. Cross-sections typically moved under twofold, but at worst by over 10⁵ (in Ge). By the later, fuller set of those repeats, about one in nine distances between the minima, and one in seven Huang–Rhys factors, moved by 10% or more. Searching 26 crossings in all coordinates changed their barriers by about 20% of their mean, and lowered 5 by over 0.1 eV. In a small cell, VASP's HSE06 repeated 172 sums of the two relaxation energies to 0.3% of their mean in the wider gaps, and to 0.5% in the narrower. In one more it ended in another electronic state, and was 55% higher. A barrier that rests on an extended curve is rough. Searching 47 defects again, with three times the random moves, found a state that was over 0.1 eV lower at 5 of their 154 stable charges (3%), all in oxides.", "definitions": "Q is the mass-weighted distance along the straight line from the higher charge's minimum (x = 0) to the lower's (x = 1). A charge's relaxation energy is its energy at the other's structure above its own minimum. Its phonon energy is from the cell's curvature along Q about that minimum, and its Huang–Rhys factor counts the phonons in its relaxation. A barrier on the curves is the least classical energy at which the two states meet, with the carrier at its band's edge. Tunnelling or a crossing off the line can make a real activation energy far lower, and a repulsive centre's field adds to it. Marcus's is (released − λ)²/4λ, for the mean relaxation energy λ, where the two are within twofold. A capture is inverted if it releases more than the final charge's relaxation energy. Light's energies are vertical ones, between the level and that band's edge. They're given where they lie in the gap and both charges keep the carrier on the defect, and don't show that it glows. A width is at half height, for a Gaussian. It takes one vibration along the line for all those in the cell, and so is narrower than they would give wherever soft and stiff ones both take part. A cross-section is for direct capture by many phonons alone, into one final structure, and is the coefficient over √(3kT/m), with the density-of-states mass. It leaves out capture through excited or hydrogen-like states, other vibrations, Auger capture and light, so a real one can be far larger. The carrier is taken to be in its band, though many oxides trap holes by themselves. A host's atom between the sites, with an empty site beside it, has sometimes just swung aside by about 1 Å, with its bonds whole. A small v is a vacancy.", "notes_with_values_in_HSE06_unless_they_name_another_method": ["In this host HSE06 traps a hole with no defect, about 0.18 eV from its band's edge. So a defect binds one only by as much as its level is deeper than that.", "Some of these results are doubtful; see the notes after them."], "band_gap_eV": {"HSE06": 5.29, "DD-r²SCAN": 6.01, "HISS": 6.14, "r²SCAN": 4.15}, "level_above_valence_band_eV": {"HSE06": 3.07, "DD-r²SCAN": 3.38, "HISS": 3.67, "r²SCAN": 2.23}, "distance_between_the_minima_u½Å": {"HSE06": 3.61, "DD-r²SCAN": 3.62, "HISS": 3.65, "r²SCAN": 3.57}, "longest_move_of_an_atom_Å": {"HSE06": 0.26, "DD-r²SCAN": 0.26, "HISS": 0.26, "r²SCAN": 0.26}, "part_of_each_relaxation_energy_from_ions_beyond_the_cell_eV": 0.27, "states": [{"charge": 4, "net_spin_μB": 0, "structure_in_HSE06": "One Zr lies between the sites, with 6 O at 2.00 to 2.28 Å and 1 Te at 2.69 Å. One Te lies between the sites, with 3 O at 1.90 to 2.46 Å and 4 Zr at 2.69 to 3.30 Å. A 7-fold site of Zr is empty, 1.63 Å from the Zr and 1.14 Å from the Te. A 4-fold site of O is empty, 3.49 Å from the Zr and 1.42 Å from the Te. The two empty sites are 2.27 Å apart. Those two atoms are 2.69 Å apart.", "relaxation_energy_eV": {"HSE06": 1.53, "DD-r²SCAN": 1.59, "HISS": 1.68, "r²SCAN": 1.42}, "phonon_energy_meV": {"HSE06": 32, "DD-r²SCAN": 33, "HISS": 34, "r²SCAN": 32}, "Huang_Rhys_factor": {"HSE06": 42.0, "DD-r²SCAN": 43.0, "HISS": 45.0, "r²SCAN": 40.0}}, {"charge": 3, "net_spin_μB": 1, "structure_in_HSE06": "One Zr lies between the sites, with 6 O at 1.99 to 2.27 Å and 1 Te at 2.75 Å. One Te lies between the sites, with 2 O at 1.93 to 2.26 Å and 5 Zr at 2.75 to 3.30 Å. A 7-fold site of Zr is empty, 1.55 Å from the Zr and 1.34 Å from the Te. A 4-fold site of O is empty, 3.42 Å from the Zr and 1.18 Å from the Te. The two empty sites are 2.27 Å apart. Those two atoms are 2.75 Å apart.", "relaxation_energy_eV": {"HSE06": 1.31, "DD-r²SCAN": 1.36, "HISS": 1.42, "r²SCAN": 1.23}, "phonon_energy_meV": {"HSE06": 26, "DD-r²SCAN": 26, "HISS": 27, "r²SCAN": 25}, "Huang_Rhys_factor": {"HSE06": 43.0, "DD-r²SCAN": 45.0, "HISS": 46.0, "r²SCAN": 41.0}}], "electron_capture": {"reaction": "Te_O(+4) + e⁻ → Te_O(+3)", "centre": "attractive", "energy_released_eV": {"HSE06": 2.22, "DD-r²SCAN": 2.63, "HISS": 2.46, "r²SCAN": 1.93}, "barrier_rests_on_an_extended_curve_in": "HSE06, DD-r²SCAN and r²SCAN", "Marcus's_barrier_eV": {"HSE06": 0.11, "DD-r²SCAN": 0.23, "HISS": 0.14, "r²SCAN": 0.07}, "emitted_light_eV": {"HSE06": 0.91, "DD-r²SCAN": 1.27, "HISS": 1.04, "r²SCAN": 0.7}, "its_width_at_0_K_eV": {"HSE06": 0.49, "DD-r²SCAN": 0.5, "HISS": 0.51, "r²SCAN": 0.48}, "absorbed_light_that_frees_the_carrier_eV": {"HSE06": 3.74, "DD-r²SCAN": 4.22, "HISS": 4.14, "r²SCAN": 3.35}, "doubts_on_the_cross_section": "An attractive centre often captures much faster through its hydrogen-like states.", "direct_multiphonon_cross_section_at_300_K_cm²": {"HSE06": 1.3e-15, "DD-r²SCAN": 6.4e-18, "HISS": 2e-16, "r²SCAN": 9.3e-15}, "its_range_among_the_hybrids_in_decades": 2.3, "in_HSE06": {"coupling_eV_per_u½Å": 0.013, "coupling_taken_at": "Te_O(+3)", "Sommerfeld_factor_at_300_K": 39.0, "coefficient_at_300_K_cm³_per_s": 8.9e-09, "cross_section_cm²": {"150 K": 9.7e-16, "450 K": 2.3e-15}, "its_activation_energy_near_300_K_eV": 0.03}}, "hole_capture": {"reaction": "Te_O(+3) + h⁺ → Te_O(+4)", "centre": "repulsive", "energy_released_eV": {"HSE06": 3.07, "DD-r²SCAN": 3.38, "HISS": 3.67, "r²SCAN": 2.23}, "Marcus's_barrier_eV": {"HSE06": 0.48, "DD-r²SCAN": 0.61, "HISS": 0.73, "r²SCAN": 0.15}, "emitted_light_eV": {"HSE06": 1.55, "DD-r²SCAN": 1.79, "HISS": 2.0, "r²SCAN": 0.81}, "its_width_at_0_K_eV": {"HSE06": 0.55, "DD-r²SCAN": 0.56, "HISS": 0.58, "r²SCAN": 0.52}, "absorbed_light_that_frees_the_carrier_eV": {"HSE06": 4.38, "DD-r²SCAN": 4.74, "HISS": 5.09, "r²SCAN": 3.46}, "doubts_on_the_cross_section": "A point charge overstates the repulsion of so heavy or weakly screened a carrier.", "direct_multiphonon_cross_section_at_300_K_cm²": {"HSE06": "under 1e-24", "DD-r²SCAN": "under 1e-24", "HISS": "under 1e-24", "r²SCAN": 1.2e-23}, "in_HSE06": {"coupling_eV_per_u½Å": 0.0043, "coupling_taken_at": "Te_O(+4)", "Sommerfeld_factor_at_300_K": 4.4e-07}}, "agreement_between_methods": {"the_level_lies": {"in the gap's upper half": "HSE06, DD-r²SCAN, HISS and r²SCAN"}, "the_lower_barrier_on_the_curves_is": {"the electron's": "HSE06 and HISS", "neither, within 0.05 eV or both too high": "DD-r²SCAN and r²SCAN"}, "the_electron's_capture_is": {"inverted": "HSE06, DD-r²SCAN, HISS and r²SCAN"}, "the_hole's_capture_is": {"inverted": "HSE06, DD-r²SCAN, HISS and r²SCAN"}, "range_of_λ_among_the_hybrids_as_percent_of_its_mean": 9}, "atoms_in_HSE06": {"orbital_that_takes_the_carrier": "By Löwdin's projections at x = 0.5 and one k-point, which can make like atoms differ, it has 38% on Te1 (mostly p), 16% on O2 (mostly p), 12% on Zr4 (mostly d) and 10% on Zr2 (mostly d), and 3% on the half of the atoms that is furthest from the defect.", "bonds_and_near_distances_that_change_most_Å_from_+4_to_+3": ["O2–Te1 1.948 → 2.261", "Zr2–Te1 3.307 → 3.040", "Zr6–Te1 3.739 → 3.898", "O2–Zr6 2.258 → 2.116", "Zr5–O2 2.301 → 2.180", "Zr3–Te1 3.414 → 3.301"], "columns": "atom | place at x = 0, in Å from the defect's middle | move to x = 1, in Å | moments at x = 0 and 1, in μB | Bader charges likewise", "nearest_atoms": ["Te1 | -0.27 -0.21 0.78 | -0.04 0.23 0.11 | 0.00 0.41 | 1.29 0.72", "Zr1 | 1.03 -0.27 -1.58 | -0.02 -0.01 0.08 | 0.00 0.00 | 2.55 2.56", "O1 | 0.91 -1.20 1.90 | -0.05 0.11 0.06 | 0.00 0.00 | -1.28 -1.27", "O2 | -1.50 -1.71 0.98 | -0.07 -0.15 0.02 | 0.00 0.20 | -1.31 -1.29", "O3 | 1.41 -2.13 -0.95 | -0.01 -0.02 0.02 | 0.00 0.00 | -1.30 -1.31", "O4 | -0.53 1.09 -1.72 | -0.02 -0.01 -0.03 | 0.00 0.00 | -1.38 -1.39", "O5 | 1.96 0.55 0.08 | 0.15 -0.08 -0.04 | 0.00 0.03 | -1.34 -1.33", "O6 | 2.20 1.25 -2.44 | -0.02 -0.01 0.01 | 0.00 0.00 | -1.37 -1.37", "O7 | 1.73 -1.14 -3.40 | -0.02 0.01 0.03 | 0.00 0.00 | -1.37 -1.37", "O8 | -2.96 0.57 0.26 | -0.09 0.02 -0.03 | 0.00 0.02 | -1.35 -1.35", "O9 | -1.30 3.25 0.79 | -0.04 0.06 -0.01 | 0.00 0.01 | -1.41 -1.41", "O10 | -0.82 -1.53 -2.01 | -0.01 0.00 0.01 | 0.00 0.00 | -1.37 -1.38", "Zr2 | -0.23 2.57 2.57 | 0.01 0.00 -0.03 | 0.00 0.08 | 2.69 2.65", "Zr3 | -2.18 2.15 -0.78 | -0.02 0.00 0.00 | 0.00 0.01 | 2.73 2.72", "Zr4 | -2.76 -0.16 2.24 | 0.01 -0.05 -0.01 | 0.00 0.09 | 2.65 2.61", "Zr5 | -0.30 -2.86 2.57 | -0.02 0.04 -0.06 | 0.00 0.01 | 2.75 2.75", "Zr6 | -2.06 -3.16 -0.66 | 0.03 0.03 0.04 | 0.00 0.02 | 2.75 2.75"]}, "curves_in_HSE06": {"columns": "x | Q in u½Å | the cell's energy in eV above its own minimum, of Te_O(+4) | of Te_O(+3). Brackets mark a point that the curve leaves out, as one charge's electrons are changing their state there or before it, and a dash one that wasn't obtained.", "points": ["-1.11 | -4.01 | 2.625 | –", "-0.85 | -3.06 | 1.426 | –", "-0.58 | -2.10 | 0.626 | –", "-0.31 | -1.12 | 0.167 | (1.711)", "0.00 | 0.00 | 0.000 | 1.037", "0.25 | 0.90 | 0.094 | 0.589", "0.50 | 1.81 | 0.353 | 0.262", "0.75 | 2.71 | 0.748 | 0.065", "1.00 | 3.61 | 1.257 | 0.000", "1.37 | 4.93 | 2.167 | 0.138", "1.76 | 6.37 | 3.343 | 0.596", "2.17 | 7.85 | 4.719 | 1.398", "2.60 | 9.41 | (6.275) | 2.603"]}, "host_crystal": {"primitive_cell_Å": ["5.1534 0.0000 -0.0098", "0.0000 5.2249 0.0000", "-0.8617 0.0000 5.2606"], "supercell_matrix": [[-1, -2, -1], [1, -2, 1], [-2, 1, 1]], "nearest_image_Å": 12.5, "means_over_directions_in_r²SCAN": {"optical_permittivity": 4.86, "static_permittivity": 20.1, "mean_longitudinal_optical_phonon_meV": 87}, "masses_of_one_band_and_valley_in_HSE06": {"electron": {"density_of_states": 3.1, "harmonic_mean": 1.4}, "hole": {"density_of_states": 3.3, "harmonic_mean": 2.6}}}, "notes_on_the_results": {"notes_with_values_in_HSE06_unless_they_name_another_method": ["In Te_O(+4), Te has left its site.", "In Te_O(+3), Te has left its site.", "Te_O(+3) is never the lowest charge (a negative U), by at least 0.51 eV: +4 and +2 are equal at 2.56 eV from the valence band's edge, though their lowest states and its own aren't all on one kind of site.", "In HSE06, DD-r²SCAN and HISS the charge correction of Te_O(+4) is large or fits poorly, so the level is less sure."]}, "run_times": ["HSE06 relaxation and search for lower electronic states in our DFT code, 3 runs (144 atoms): 26 to 47 s each on one H200.", "HSE06 in our DFT code: both charges' relaxations, the points of both curves, and the searches for lower electronic states (144 atoms): 243 s on one H200.", "HSE06 relaxation of the perfect supercell, and band edges in the primitive cell, in our DFT code (144 atoms): 16 s on one H200.", "HSE06 electron–phonon couplings with the band edges in our DFT code (144 atoms): 131 s on one H200.", "DD-r²SCAN in our DFT code: both charges' relaxations, the points of both curves, and the searches for lower electronic states (144 atoms): 238 s on one H200.", "DD-r²SCAN relaxation of the perfect supercell, and band edges in the primitive cell, in our DFT code (144 atoms): 24 s on one H200.", "HISS in our DFT code: both charges' relaxations, the points of both curves, and the searches for lower electronic states (144 atoms): 281 s on one H200.", "HISS relaxation of the perfect supercell, and band edges in the primitive cell, in our DFT code (144 atoms): 33 s on one H200.", "r²SCAN in our DFT code: both charges' relaxations, the points of both curves, and the searches for lower electronic states (144 atoms): 684 s on 32 vCPUs (AMD EPYC).", "r²SCAN relaxation of the perfect supercell, and band edges in the primitive cell, in our DFT code (144 atoms): 12 s on 32 vCPUs (AMD EPYC)."]}